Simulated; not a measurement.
{"property": "how strain changes a hop's barrier", "host": "bixbyite Sc2O3", "formula": "Sc2O3", "defect": "an interstitial In", "symbol": "In_i", "method": "Plane-wave PAW DFT, in a supercell of 160 sites with one k-point away from Γ, Gaussian smearing of 0.01 eV and no symmetry, at 0 K and without vibrations, dispersion or spin–orbit coupling. The starts are the lowest form and the highest saddle of the lowest path for long-range travel that a search with elastic bands had found in r²SCAN, without strain and with an older build. r²SCAN relaxed the atoms to 0.005 eV/Å without strain, and to 0.01 at each strain of the series. The saddle, to twice those forces, came from a minimum-mode search that tested its curvature and order once but not its ends, and was mostly followed by relaxations across that mode and our own Newton steps along it. HSE06 and PBEsol each moved the atoms again, without strain. Each method has its own lattice and elastic constants, and its cutoff's middle is 570 eV in r²SCAN, 510 eV in HSE06 and 510 eV in PBEsol. Each relaxed cell was searched for lower electronic states. A strained one starts from the unstrained structure and magnetic order, so another form may come lower under strain. Dipoles come from the stress less the perfect supercell's, averaged over the defect's own symmetry. Charged formation energies have Kumagai and Oba's correction, with r²SCAN's static permittivity and its slope in the strain. Their dipoles take the band edge's own slope, in place of the program's estimated offset. A barrier is a plain difference of energies.", "known_error": "This kind missed its check against measurements. The main methods missed five measured migration volumes, all small, by 93% of their mean size on average. Only one was in a host with a gap, germanium, where r²SCAN has the right sign but over twice the size. No saddle's anisotropy was checked. A migration volume can depend on the supercell's size, mostly in oxides and Ge. In r²SCAN a larger supercell changed 13 of 77 migration volumes by over 10% and 0.5 Å³, with a median of 19% among those. Ten of them were among the 32 in oxides, and two among the five in Ge.", "definitions": "Strain and stress are positive in tension. The conventional cell's a lies along x and its b in the plane of x and y, and tensors are listed as xx, yy, zz, yz, xz and xy. The elastic dipole is minus the formation energy's slope in the strain, with the atoms' chemical potentials fixed. The relaxation volume is that energy's slope in the pressure, where 1 Å³ is 6.24 meV/GPa. It's the crystal's change of volume at a fixed number of sites. An atom's listed neighbours are only its nearest, and may leave out bonds that are over about a tenth longer. A charged defect's values depend on where its electrons go, and have the Fermi level tied to the valence band's top unless they name the conduction band. Where a strain splits either edge, dipoles and slopes take its mean. The barrier is the saddle's energy over the lowest form's, which needn't lie beside it, and leaves out the defect's formation. The migration dipole is the saddle's less the mean over the lowest form's orientations, and a positive migration volume means that pressure raises the barrier. Under biaxial strain the crystal is a film on the named plane with a free face, and under uniaxial stress a bar along the named direction with free sides, both by linear elasticity. Slopes are for the printed orientation under each equivalent plane or direction. The series takes at each sign the one that lowers the energy most, as if the defect could turn, and does so for the form and the saddle separately, so it gives the easiest copy of this hop, which needn't be enough for long-range travel. The barrier's slopes hold only while a strain splits the lowest form's orientations by less than kT.", "notes": ["Another saddle on the path lay within 0.15 eV of this one, and could become the highest under strain.", "This charge needn't be the stable one at a given Fermi level.", "The series changes the barrier by more than the margin at which the search met another form. No such rival was strained, so at the larger strains this needn't be the barrier to travel."], "host_crystal": {"space_group": "Ia-3", "a_b_c_Å": {"r²SCAN": [9.834, 9.834, 9.834], "HSE06": [9.825, 9.825, 9.825], "PBEsol": [9.788, 9.788, 9.788]}, "volume_per_atom_Å3": {"r²SCAN": 11.89, "HSE06": 11.85, "PBEsol": 11.72}, "bulk_modulus_GPa": {"r²SCAN": 182, "HSE06": 182, "PBEsol": 179}, "elastic_constants_in_r²SCAN_GPa": {"C11": 288, "C12": 129, "C44": 93}, "band_gap_eV": {"r²SCAN": 4.44, "HSE06": 5.71, "PBEsol": 3.86}, "gap_under_pressure_meV_per_GPa": {"r²SCAN": 8.3, "HSE06": 8.1, "PBEsol": 6.1}}, "lowest_form": {"charge": 1, "net_spin_μB": 0, "structure_in_r²SCAN": {"point_group_within_0.1_Å": "3", "in_words": "One In lies between the sites, with 3 O at 2.32 Å, 1 Sc at 2.75 Å and 3 Sc at 2.99 Å. One Sc lies between the sites, with 3 O at 2.02 Å, 3 O at 2.43 Å, 1 In at 2.75 Å and 3 Sc at 2.81 Å. A site of Sc, which in the perfect crystal has 6 neighbours at a mean 2.12 Å, is empty, with 3 O at 2.21 Å and 3 O at 2.57 to 2.58 Å from its middle. The host's other largest moves are O by 0.48 Å, O by 0.47 Å and O by 0.47 Å.", "nearest_atoms_Å": ["Sc -0.83 -0.83 -0.83", "In 0.75 0.75 0.75", "O -1.26 -1.37 1.06", "O -1.37 1.06 -1.26", "O 1.06 -1.26 -1.37", "O 1.78 -1.17 1.56", "O -1.17 1.56 1.78", "O 1.56 1.77 -1.17", "O -3.24 -0.88 -1.18", "O -0.88 -1.18 -3.24", "O -1.18 -3.24 -0.88", "Sc -2.49 0.19 -2.86", "Sc 0.19 -2.86 -2.49", "Sc -2.86 -2.49 0.19", "Sc 2.61 0.03 2.98", "Sc 0.03 2.98 2.61", "Sc 2.98 2.61 0.03"]}, "Bader_charges_and_volumes_in_r²SCAN": "In +0.84 e and 18.0 Å³; Sc +1.91 e and 8.9 Å³; the perfect host's O -1.40 e and 14.1 Å³; the perfect host's Sc +2.10 e and 8.6 Å³", "elastic_dipole_eV": {"r²SCAN": [20.5, 20.5, 20.5, 0.9, 0.9, 0.9], "HSE06": [20.9, 20.9, 20.9, 1.0, 1.0, 1.0], "PBEsol": [19.9, 19.9, 19.9, 0.8, 0.8, 0.8]}, "relaxation_volume_Å3": {"r²SCAN": 18.0, "HSE06": 18.4, "PBEsol": 17.8}, "relaxation_volume_with_the_Fermi_level_at_the_conduction_band_Å3": {"r²SCAN": 19.4, "HSE06": 19.7, "PBEsol": 18.8}}, "saddle": {"charge": 1, "net_spin_μB": 0, "structure_in_r²SCAN": {"point_group_within_0.1_Å": "2", "in_words": "One In has 2 O at 2.04 Å and 1 Sc at 2.52 Å, and lies 0.69 Å from a site of Sc, which in the perfect crystal has 6 neighbours at a mean 2.12 Å. One Sc lies between the sites, with 4 O at 2.04 to 2.08 Å, 2 O at 2.31 to 2.32 Å, 1 In at 2.52 Å and 4 Sc at 2.74 Å. The host's other largest moves are O by 0.40 Å, O by 0.40 Å and O by 0.30 Å.", "nearest_atoms_Å": ["Sc -0.01 1.26 0.01", "In 0.01 -1.26 -0.01", "O -1.18 -2.34 -1.26", "O 1.16 -2.34 1.28", "O -1.50 0.81 -1.30", "O 1.49 0.81 1.31", "O -0.92 2.81 1.04", "O 0.90 2.82 -1.02", "O -1.40 0.39 1.63", "O 1.40 0.40 -1.63", "Sc 0.02 1.52 -2.72", "Sc -0.04 1.52 2.73", "Sc -2.70 1.54 0.38", "Sc 2.69 1.54 -0.37"]}, "Bader_charges_and_volumes_in_r²SCAN": "In +0.91 e and 19.1 Å³; Sc +1.80 e and 8.0 Å³", "elastic_dipole_eV": {"r²SCAN": [31.1, 30.7, 31.5, 0.0, 3.5, 0.0], "HSE06": [31.4, 31.0, 31.9, 0.0, 3.5, 0.0], "PBEsol": [30.4, 29.6, 30.6, 0.0, 3.4, 0.0]}, "relaxation_volume_Å3": {"r²SCAN": 27.3, "HSE06": 27.6, "PBEsol": 27.0}, "relaxation_volume_with_the_Fermi_level_at_the_conduction_band_Å3": {"r²SCAN": 28.7, "HSE06": 28.9, "PBEsol": 28.0}}, "hop": {"largest_moves_between_its_ends": "In by (-1.7, 0.0, 1.3) Å", "barrier_eV": {"r²SCAN": 1.45, "HSE06": 1.36, "PBEsol": 1.45}, "migration_dipole_eV": {"r²SCAN": [10.6, 10.2, 10.9, 0.0, 3.5, 0.0], "HSE06": [10.4, 10.0, 10.9, 0.0, 3.5, 0.0], "PBEsol": [10.4, 9.7, 10.6, 0.0, 3.4, 0.0]}, "migration_volume_Å3": {"r²SCAN": 9.3, "HSE06": 9.2, "PBEsol": 9.2}, "slopes_of_the_barrier": {"meV_per_%_of_biaxial_strain": {"(0 0 1)": {"r²SCAN": -109, "HSE06": -109, "PBEsol": -103}, "(0 1 0)": {"r²SCAN": -124, "HSE06": -126, "PBEsol": -121}, "(1 0 0)": {"r²SCAN": -116, "HSE06": -118, "PBEsol": -108}}, "meV_per_%_of_strain_under_uniaxial_stress": {"[1 1 0], [1 -1 0]": {"r²SCAN": -42, "HSE06": -41, "PBEsol": -39}, "[1 0 -1]": {"r²SCAN": -4, "HSE06": -5, "PBEsol": -4}, "[1 0 1]": {"r²SCAN": -90, "HSE06": -91, "PBEsol": -88}, "[0 1 -1], [0 1 1]": {"r²SCAN": -44, "HSE06": -45, "PBEsol": -41}}}, "classical_rates_with_an_assumed_prefactor_of_1e13_per_s": {"at_400_°C": {"log10_of_hops_per_s": {"r²SCAN": 2.1, "HSE06": 2.8, "PBEsol": 2.2}, "factor_at_1_GPa_of_pressure": {"r²SCAN": 0.37, "HSE06": 0.37, "PBEsol": 0.37}, "range_of_the_methods_in_decades": 0.7}}}, "agreement_of_the_methods": "Each of the defect's volumes and slopes has 3 methods. Of the 11 that aren't close to zero, they agree on every sign, and their range is a median 4% of the largest size.", "series_in_r²SCAN": {"hydrostatic_pressure": {"volume_change_%": [-1.5, 0.0, 1.5], "pressure_GPa": [2.83, 0.0, -2.64], "lowest_form": {"mean_distance_from_In_to_its_3_nearest_O_Å": [2.311, 2.323, 2.335]}, "saddle": {"mean_distance_from_In_to_its_2_nearest_O_Å": [2.03, 2.041, 2.052]}, "barrier_eV": [1.615, 1.454, 1.298]}, "biaxial_strain_on_(0 0 1)_unless_another_is_named": {"strain_%": [-2.0, -1.0, 0.0, 1.0, 2.0], "stress_GPa": [-6.42, -3.11, 0.0, 2.92, 5.64], "volume_change_per_unit_strain": 1.1, "lowest_form": {"mean_distance_from_In_to_its_3_nearest_O_Å": [2.306, 2.314, 2.323, 2.331, 2.341]}, "saddle": {"plane": ["(0 0 1)", "(0 0 1)", null, "(0 1 0)", "(0 1 0)"], "mean_distance_from_In_to_its_2_nearest_O_Å": [2.032, 2.036, 2.041, 2.055, 2.071]}, "barrier_eV": [1.715, 1.573, 1.454, 1.329, 1.201]}, "uniaxial_stress_along_[1 1 0]_unless_another_is_named": {"strain_%": [-1.0, 0.0, 1.0], "stress_GPa": [-2.34, 0.0, 2.25], "volume_change_per_unit_strain": 0.42, "lowest_form": {"direction": ["[1 -1 0]", null, "[1 1 0]"], "mean_distance_from_In_to_its_3_nearest_O_Å": [2.319, 2.323, 2.326]}, "saddle": {"direction": ["[1 0 -1]", null, "[1 0 1]"], "mean_distance_from_In_to_its_2_nearest_O_Å": [2.04, 2.041, 2.05]}, "barrier_eV": [1.474, 1.454, 1.368]}}, "run_times": ["r²SCAN relaxation and search for lower states of the perfect supercell, in the DFT code (160 atoms): 311 s on 8 vCPUs (AMD EPYC).", "r²SCAN relaxation and search for lower states, in the DFT code (161 atoms): 926 s on 8 vCPUs (AMD EPYC 9755).", "r²SCAN relaxations and searches for lower states under strain of the perfect supercell, in the DFT code, 7 runs (160 atoms): 551 to 1,122 s each on 8 vCPUs (AMD EPYC).", "r²SCAN relaxations and searches for lower states under strain, in the DFT code (161 atoms): 6,389 s on 8 vCPUs (AMD EPYC 9755).", "r²SCAN saddle search and search for lower states, in the DFT code (161 atoms): 1,850 s on 8 vCPUs (AMD EPYC 9755).", "r²SCAN saddle searches and searches for lower states under strain, in the DFT code (161 atoms): 3,359 s on 8 vCPUs (AMD EPYC 9755).", "HSE06 relaxation and search for lower states of the perfect supercell, in the DFT code (160 atoms): 33 s on one H200.", "HSE06 relaxation and search for lower states, in the DFT code (161 atoms): 58 s on one H100.", "HSE06 saddle search and search for lower states, in the DFT code (161 atoms): 37 s on one H100.", "PBEsol relaxation and search for lower states of the perfect supercell, in the DFT code (160 atoms): 114 s on 8 vCPUs (AMD EPYC).", "PBEsol relaxation and search for lower states, in the DFT code (161 atoms): 428 s on 8 vCPUs (AMD EPYC 9755).", "PBEsol saddle search and search for lower states, in the DFT code (161 atoms): 158 s on 8 vCPUs (AMD EPYC 9755)."]}